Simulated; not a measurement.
{"formula": "NiPt2", "space_group": "Pnma", "property": "plasma frequency and Fermi velocity", "method": {"name": "r²SCAN", "program": "The DFT code and BoltzTraP2 26.3.1", "known_error": "In our tests on 28 metals, its plasma frequencies missed the measured ones by 13% in the median and were mostly too high, most of all in the magnets Fe and FeSn, at 1.7 and 2.6 times the measured."}, "notes": ["BoltzTraP2 interpolated the bands from 1368 irreducible k-points. The sums over the Fermi surface are at 300 K, without spin–orbit coupling. The plasma frequency is Drude's, unscreened. All electrons are taken to have one mean free path λ, which isn't calculated. Correlations that make electrons heavier are left out.", "These are the figures of the magnetic order that is given, and can change much with that order.", "The remaining notes are on the crystal's structure and ground state.", "r²SCAN can give a metal moments that are too large, or that the real one lacks, and can choose the wrong order."], "caution": "The crystal's structure or ground state is in some doubt; see the notes after the results.", "structure": {"cell": {"a": 7.712, "b": 2.738, "c": 8.046}, "sites": [["Ni", "4c", 0.1322, 0.25, 0.0872], ["Pt", "4c", 0.1109, 0.25, 0.7677], ["Pt", "4c", 0.1318, 0.25, 0.4204]], "relaxed_in": "r²SCAN", "starting_structure": "a calculated one from the Alexandria database"}, "values": {"plasma_frequency_eV": 5.22, "rms_fermi_velocity_1e5_m_per_s": 4.89, "resistivity_times_mean_free_path_1e-16_ohm_m2": 10.5, "lowest_plasma_frequency_eV": 4.1, "highest_plasma_frequency_eV": 6.77, "resistivity_times_mean_free_path_along_best_axis_1e-16_ohm_m2": 6.32, "resistivity_times_mean_free_path_along_worst_axis_1e-16_ohm_m2": 15.6, "spin_polarisation_of_current_percent": 25}, "ground_state": {"method": "r²SCAN", "program": "dft", "energy_above_hull_meV_per_atom": 24, "magnetic_order": "ferromagnetic"}, "notes_on_the_results": {"notes": ["The plasma frequency is 6.77 eV along b, 4.35 along c and 4.10 along a, with a root mean square of 5.22.", "The resistivity times λ is 6.32 × 10⁻¹⁶ Ω m² along b, 15.6 along a and 15.6 along c, with a harmonic mean of 10.5.", "The mean plasma frequency is 4.12 eV for the majority spin and 3.20 eV for the minority spin, which add in squares. In these sums the two spins have 0.21 and 0.40 states per eV and atom, with root-mean-square velocities of 6.56 and 3.71 × 10⁵ m/s. With one relaxation time, the current's spin polarisation is 25%, in favour of the majority spin.", "The remaining notes are on the crystal's structure and ground state.", "The crystal lies 24 meV per atom above another structure of this formula, one from Alexandria in space group I4/mmm."]}, "run_times": {"this_property": ["r²SCAN single point with band energies, 12 runs (12 atoms, 550 k-points, spin-polarised): from 26 s (bands at 274 k-points) to 2.0 min (bands at 320 k-points) on 16 vCPUs, summing to 12 min.", "BoltzTraP2, band interpolation and Boltzmann transport, 4 runs (12 atoms, 29 bands): from 28 s (540 irreducible k-points) to 41 s (1,368 irreducible k-points) on 4 vCPUs (Intel Xeon), summing to 2.2 min.", "Together these used 3.3 vCPU-hours."]}}